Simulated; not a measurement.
{"formula": "Ag2Ta3TeS6", "space_group": "Amm2", "property": "relaxed structure and formation energy", "method": {"name": "r²SCAN", "program": "dft", "known_error": "On compounds other than oxides and halides in our tests, it missed measured formation enthalpies by 0.06 eV per atom and volumes by 1.6% on average. Its competing phases and elements may have used one too. Put on one zero, their energies agreed within 0.13 meV per atom in nine of ten, but about one magnetic run in fifty ended in another state."}, "notes": ["A learned potential took the relaxation's first steps, and DFT finished it. No distortion of lower symmetry was looked for, except any that an order of spins or orbitals brings, so the crystal may be unstable against one.", "The values with spin–orbit coupling rest on a further run, with no atom moved. All the others leave it out.", "The hull is built from a list of measured and predicted phases of these elements, in the same method. Most of those were relaxed by a learned potential and then loosely by DFT, which in a few left the potential's cell as it was.", "In our tests the cohesive energies of 22 transition metals missed by 0.4 eV per atom on average, and a compound carries its elements' errors in proportion.", "The states at the Fermi level are averaged over about 0.1 eV.", "A label such as Ta1 counts that element's sites, in the structure's order.", "The formation energy is relative to fcc Ag, bcc Ta, trigonal Te and orthorhombic S₈.", "Our list of phases has no other structure of this formula, so none was compared."], "values": {"formation_energy_eV_per_atom": -0.933, "energy_above_hull_meV_per_atom": 0, "cohesive_energy_eV_per_atom": 5.07, "band_gap_eV": 0.0, "states_at_fermi_level_per_eV_per_atom": 0.28, "unenhanced_sommerfeld_coefficient_mJ_per_K2_per_mol_of_atoms": 0.67, "density_g_per_cm3": 7.61, "volume_Å3_per_atom": 19.62, "magnetic_order": "none", "formation_energy_with_spin_orbit_eV_per_atom": -0.928, "band_gap_with_spin_orbit_eV": 0.0, "states_at_fermi_level_with_spin_orbit_per_eV_per_atom": 0.28, "dimensions_of_bonding": 3, "is_polar": true, "nearest_neighbours_Å": {"Ta–S": 2.45, "Ag–S": 2.58, "Te–S": 2.63}, "neighbours": {"Ag": "2 S at 2.58 Å (164° apart), 3 Te (1 at 3.02, 1 at 3.25 and 1 at 3.69 Å) and 3 Ag (2 at 3.24 and 1 at 3.46 Å) [AgS₂Te₃ trigonal bipyramid]", "Ta1": "6 S (2 at 2.45 and 4 at 2.47 Å) and 6 Ta (4 at 3.28 and 2 at 3.36 Å) [TaS₆ trigonal prism]", "Ta2": "6 S (2 at 2.46 and 4 at 2.47 Å) and 6 Ta (2 at 3.28, 2 at 3.29 and 2 at 3.36 Å) [TaS₆ trigonal prism]", "Te": "2 S at 2.63 Å (179° apart) and 6 Ag (2 at 3.02, 2 at 3.25 and 2 at 3.69 Å)", "S1": "3 Ta (1 at 2.45 and 2 at 2.46 Å) and 1 Te at 2.63 Å", "S2": "3 Ta at 2.47 Å and 1 Ag at 2.58 Å"}, "lowest_mixture_of_other_formulas": [{"formula": "AgTa4S8", "space_group": "P6_3/mmc", "share_of_atoms": 0.812, "formation_energy_eV_per_atom": -1.124, "structure_is_by_analogy": true}, {"formula": "Ag2Te", "space_group": "P2_1/c", "share_of_atoms": 0.156, "formation_energy_eV_per_atom": -0.103, "structure_is_from": "our own calculations"}, {"formula": "Te", "share_of_atoms": 0.031}], "energy_above_that_mixture_meV_per_atom": -3}, "structure": {"cell": {"a": 8.273, "b": 9.919, "c": 5.74}, "sites": [["Ag", "4d", 0, 0.1746, 0], ["Ta", "2b", 0.5, 0, 0.0987], ["Ta", "4e", 0.5, 0.1691, 0.6068], ["Te", "2a", 0, 0, 0.4316], ["S", "4c", 0.3181, 0, 0.436], ["S", "8f", 0.309, 0.1668, 0.9381]], "relaxed_in": "r²SCAN", "before_relaxation": {"source": "a calculated one, made by putting other elements into a structure from the Materials Project or the Crystallography Open Database and relaxing it with the learned potential PET-OMat", "space_group": "Amm2", "cell": {"a": 8.334, "b": 9.969, "c": 5.766}, "sites": [["Ag", "4d", 0, 0.1852, 0], ["Ta", "2b", 0.5, 0, 0.081], ["Ta", "4e", 0.5, 0.1695, 0.5907], ["Te", "2a", 0, 0, 0.4051], ["S", "4c", 0.3192, 0, 0.4196], ["S", "8f", 0.3094, 0.1672, 0.9217]]}}, "notes_on_the_results": {"notes": ["Through its 6 S, each Ta shares edges with 6 Ta. That count leaves out Ag and Te.", "No lower state came from starting with parallel spins.", "Its Fermi level lies about 0.5 eV below a gap of about 0.5 eV, with 1 hole between them for every 12 atoms."]}, "run_times": {"relaxation_and_ground_state": ["r²SCAN single point, 5 runs (12 atoms): from 17 s (144 k-points, light settings) to 44 s (48 k-points, spin-polarised) on 4 vCPUs (AMD EPYC), summing to 2.7 min.", "r²SCAN relaxation (12 atoms, 180 k-points, 6 steps): 25 s on 16 vCPUs (AMD EPYC).", "r²SCAN single point with band energies (12 atoms, 192 k-points, bands at 188 k-points): 27 s on 16 vCPUs (AMD EPYC).", "r²SCAN single point with density of states (12 atoms, 90 k-points, 720-point k-mesh for the density of states): 17 s on 16 vCPUs (AMD EPYC).", "r²SCAN+SOC single point with density of states (12 atoms, 90 k-points, 720-point k-mesh for the density of states): 53 s on 16 vCPUs (AMD EPYC).", "Together these used 43 vCPU-minutes."]}}